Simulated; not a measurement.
{"step": "Mo(OH)Cl3* → MoCl3* + OH*", "face": "Mo(110)", "about": "Part of a network of reactions for the thermal atomic layer deposition of Mo on itself. The slab was cut from the crystal at rev-vdW-DF2's lattice (a = 3.149 Å), and is 6.7 Å thick, with its lowest 50% of atoms held. In rev-vdW-DF2's tests of this slab with Cl, CO and an adatom, a finer k-mesh than the energies' moved an energy of adsorption by up to 0.03 eV (1.5%), a wider cell (where the site was the same) by 0.02 eV (0.8%), and more held layers by 0.02 eV (0.9%), where the percentages are of those energies' mean size. ", "method": "Plane-wave PAW DFT in our DFT code. rev-vdW-DF2 made the structures and vibrations, from starts that learned potentials proposed, and r²SCAN+rVV10, optB88-vdW and RPBE are single points on those structures. optB88-vdW is close kin to rev-vdW-DF2, so their agreement shows little, and RPBE has no dispersion, so it binds large fragments too weakly. A star marks what is adsorbed. Each fragment is alone in its cell on a clean face, where a film that grows is crowded and rough. Energies are electronic, with no zero-point energy unless they say so. The slab is Mo64, with its lowest 32 atoms held, in a cell of 1.12 nm² by 22.5 Å, with a dipole correction. Its k-mesh is 2×2 shifted for structures and 3×3 for energies, which are extrapolated from a Gaussian smearing of 0.2 eV. Each energy had a search for lower electronic states. rev-vdW-DF2's also tested for a magnet, and the other methods have spin only where it found one. Wavenumbers are with the slab held still, so by the reduced mass the stretch of a bond to one of its atoms is too low, by up to about half where that atom is much the lighter. Reactants and products are each at their lowest found, and apart, from runs that aren't among those timed here. Atoms count as bonded within 1.22 times the sum of their covalent radii plus 0.1 Å, and hollows of different stacking aren't told apart.", "search": "The learned potential PET-MAD began 18 scans and 40 guesses with the bonds half made, and refined the lowest, which it also tried at 24 other places. Another learned potential climbed from 32 copies of the lowest tops. DFT tried 3 of the lowest paths, and a lower one may exist. Moves between sites and conformers are taken to be faster than the step. One calculator jumped between all these structures, which is the likely cause of any warning on its trajectory's energy.", "known_errors": ["Against 15 barriers of small molecules on Ru, Rh, Ir and NiAl, derived from measurements (three are those of functionals that match molecular beams, one of them RPBE), the mean absolute error was 0.41 eV (46% of the mean size) in rev-vdW-DF2, 0.50 (55%) in r²SCAN+rVV10, 0.35 (39%) in optB88-vdW and 0.16 (18%) in RPBE. On average rev-vdW-DF2 put the 7 from the gas 0.56 eV (77%) too low, the 5 splittings on the surface 0.29 eV (31%) too low and the 3 recombinations 0.28 eV (22%) too high. In rev-vdW-DF2, 29 differences between them of over 0.2 eV (0.87 on average) were 58% off, and 86% had the right sign. So rev-vdW-DF2 missed our pass mark (0.2 eV and 25%, with differences under 50% off and 85% right in sign). RPBE met it. Trends between faces are barely tested. No measured case had a halogen, a precursor or a large ligand, or was on Mo or a silicide.", "In all 26 whole reactions that were checked against tabulated enthalpies (of metal halides, carbonyls and RuO₄), all four methods put the way from the gaseous precursor to the film too far uphill, by a mean 1.6 to 1.9 eV a molecule (47% to 57% of the mean size). Their spread doesn't show this error, and how it's shared among the steps is unknown.", "A random 162 steps were searched again on PET-MAD alone, about three times as hard and from another seed. In rev-vdW-DF2 its top was over 0.1 eV lower (about 14% of a typical barrier) in 24, and that much higher in 11. Only 10 of the lower ones were converged saddles that lead to the products, and those were at most 0.5 eV lower.", "As a test of the program alone, VASP made r²SCAN+rVV10 single points on the same structures for 1099 steps of smaller fragments without spin. Its barriers differed from our DFT code's by a mean 0.004 eV (0.6% of their mean size), and by at most 0.03."], "outcome": "On the lowest proposed path DFT couldn't converge this step's saddle, so the barrier is only an estimate, which may be too high or too low. The top is no stationary point: DFT relaxed it with its reacting coordinates held where PET-MAD's path was highest, and with springs on any other bond within the adsorbate that was about to part. ", "reaction_energy_eV": {"rev-vdW-DF2": 0.41, "r²SCAN+rVV10": 0.41, "optB88-vdW": 0.41, "RPBE": 0.28, "range": "0.13 eV, 34% of their mean size (0.00 eV without RPBE)", "signs": "agree"}, "in_rev-vdW-DF2": {"apart": {"Mo(OH)Cl3*": "Mo to 4 Mo; Cl to 2 Mo; Cl to 1 Mo; Cl to 3 Mo; O to 1 Mo", "MoCl3*": "Mo to 3 Mo; Cl to 2 Mo (×2)", "OH*": "O to 3 Mo"}, "at_the_top": {"bonds_to_the_slab_Å": {"Mo1–Mo(s)": [2.52, 2.68, 2.89, 3.13], "Cl2–Mo(s)": [2.59, 2.61], "Cl3–Mo(s)": [2.52], "Cl4–Mo(s)": [2.49], "O5–Mo(s)": [2.11]}, "own_bonds_Å": {"Mo1–Cl2": 2.54, "Mo1–Cl3": 2.42, "Mo1–Cl4": 2.44, "Mo1–O5": 2.19, "O5–H6": 0.98}, "bader_charge_e": -1.45, "bader_charges_e": {"Mo1": 0.88, "Cl2": -0.59, "Cl3": -0.59, "Cl4": -0.57, "O5": -1.12, "H6": 0.54}, "work_function_eV": {"clean": 4.84, "with_it": 4.6}, "d_band_centre_of_the_bonded_atoms_when_clean_eV": -0.21, "largest_move_of_a_slab_atom_Å": 0.15, "wavenumbers_cm-1": "59 60 82 111 149 164 171 173 189 204 233 266 292 304 417 617 688 3550", "structure_Å": "Mo1 0.00 0.00 2.09; Cl2 0.84 2.39 2.24; Cl3 1.90 -1.38 2.66; Cl4 -2.13 1.11 2.49; O5 -1.13 -1.87 2.20; H6 -0.64 -2.62 2.60; Mo(s) -0.85 -1.62 0.13; Mo(s) -1.77 0.99 0.03; Mo(s) 1.90 -1.55 0.15; Mo(s) 1.03 1.04 0.04; Mo(s) 0.07 3.61 0.07"}}, "notes": ["Past the top further bonds part, to give MoCl2* + OH* + Cl*, so the path doesn't end at the equation's products, and any backward rate follows only from detailed balance.", "In rev-vdW-DF2, r²SCAN+rVV10, optB88-vdW, RPBE the top lies below the reactants or the products, so the barrier is only the rise to the higher of those."], "run_times": ["a search for a fragment's poses with the learned potential PET-MAD (70 atoms): 498 s on 16 vCPUs (AMD EPYC).", "a search for a step's saddles with the learned potential PET-MAD (70 atoms): 999 s on 16 vCPUs (AMD EPYC).", "rev-vdW-DF2 search for a saddle and its ends in our DFT code, with the learned potential PET-MAD choosing the steps, 2 runs (70 atoms): 435 to 3,393 s each on 16 vCPUs (AMD EPYC).", "rev-vdW-DF2 relaxation of a slab in our DFT code (64 atoms): 29 s on 16 vCPUs (AMD EPYC).", "rev-vdW-DF2 single point on a slab in our DFT code, with a search for lower electronic states, 3 runs (64 to 70 atoms): 19 to 517 s each on 16 vCPUs (AMD EPYC).", "r²SCAN+rVV10 single point on a slab in our DFT code, with a search for lower electronic states, 2 runs (64 to 70 atoms): 123 to 177 s each on 16 vCPUs (AMD EPYC).", "optB88-vdW single point on a slab in our DFT code, with a search for lower electronic states, 2 runs (64 to 70 atoms): 37 to 84 s each on 16 vCPUs (AMD EPYC).", "RPBE single point on a slab in our DFT code, with a search for lower electronic states, 2 runs (64 to 70 atoms): 32 to 37 s each on 16 vCPUs (AMD EPYC).", "searches for saddles and their ends with a learned potential, and not DFT (70 atoms): 29 s on one shared H100.", "rev-vdW-DF2 force constants of an adsorbate by finite differences in our DFT code (70 atoms): 693 s on 16 vCPUs (AMD EPYC)."]}